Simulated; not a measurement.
{"material": "amorphous SiO₂/largely crystalline HfO₂ with an oxide layer of 50% Ba and 50% Ga", "family": "dipole layers between amorphous silica and largely crystalline hafnia", "design": {"dopant": "Ga", "codopant": "Ba", "share": 50}, "added_cations_1e14_per_cm2": {"Ba": 3.63, "Ga": 3.63}, "method": "Learned potentials made this structure. NEP89 quenched the two films, and PET-MAD relaxed them, and then, with every mass set to 25 u, melted the middle of the stack at 5000 K, held it at 3200 K for 4.5 ps, cooled it to 1400 K in 9 ps and then to 100 K, and relaxed it. r²SCAN at 500 eV (PAW, Γ point, dipole correction) then relaxed it for up to 12 steps, towards 0.12 eV/Å. Atoms tagged 0 stayed where the potentials put them, and those tagged 2 moved as one body. The undoped stacks' and crystalline oxides' values were calculated beforehand in the DFT code, with the same PAW files. A threshold shift is the vacuum step of a blank, which is the same stack with a layer of HfO₂, less this stack's.", "check_against_measurements": "This method missed its check: for six elements, differences between mean shifts were 0.32 V off, where 0.25 was allowed and predicting no change gives 0.44. That supports a large change's direction, and not its size. The other quantities are unchecked. No measured shift was compared for Ba. No measured shift was compared for Ga.", "limits": "There is no silicon channel, gate metal or fixed charge, and the layer was put at the interface by hand. The potentials have no explicit long-range electrostatics. PET-MAD's energies favour large dipoles more than r²SCAN's do, so it probably exaggerates differences between layers. The slab's free faces can set its gap. The melt's height is fixed by an assumed volume for each oxide, which the added thickness mostly repeats.", "note": "This is one small glass. Its step scatters from glass to glass by 0.6 to 1.2 V, depending on the layer, so only the mean of many is a prediction. A state's shares are as the DFT code divides it among the atoms, and another division would give other shares.", "zero_of_the_shifts": "The blank only adds HfO₂ to HfO₂, which should shift nothing, yet its vacuum step lies 0.26 ± 0.05 V from that of the stack with no layer, for an unknown cause. So the zero of these shifts is unsure by about that much, and those from the blank were mostly more negative than the measured ones.", "threshold_shift_of_all_cells_V": {"mean": -0.695, "standard_error": 0.082, "cells": 128, "mean_from_the_stack_with_no_layer": -0.43}, "r2SCAN": {"vacuum_step_hafnia_less_silica_eV": -0.794, "slab_gap_eV": 4.175, "highest_filled_state_shares": {"O": 0.95, "Si": 0.0, "Hf": 0.04, "Ga": 0.0, "Ba": 0.01}, "lowest_empty_state_shares": {"O": 0.53, "Si": 0.02, "Hf": 0.27, "Ga": 0.08, "Ba": 0.1}, "threshold_shift_V": -0.09, "largest_force_left_eV_per_angstrom": 0.069, "dopants": {"Ba": {"effective_coordination_number": 6.35, "oxygen_bond_angstrom": 2.782, "share_of_its_oxygens_on_Si": 0.55, "share_of_its_oxygens_on_Hf": 0.41}, "Ga": {"effective_coordination_number": 4.02, "oxygen_bond_angstrom": 1.854, "share_of_its_oxygens_on_Si": 0.2, "share_of_its_oxygens_on_Hf": 0.73}}, "Si_O_Si_bridges": 45, "oxygens_on_one_Si": 6, "O_O_bonds": 0}, "structure_from_the_learned_potentials": {"cell_angstrom": [10.5, 10.5, 29.0], "elements": "O Si O O O O Si O O O Si O O Si O O Si Si Si O O Si O O O Si Si O Si O O O Si O O Si Si O O Si O Si O Si O O O O Si Si O O Si O O Si O O Si O O O O O O O Si O O O Si O O O Hf O O O O O Hf O O Hf O O Hf O O O Hf O O O Hf O O O Hf O Hf O O O O O O O O O O O Hf O O Hf Hf Hf O O Hf O O Hf Hf Hf Hf Hf Hf Hf O O O Hf Hf Hf O O O O O O Hf O O Ga Ga Ga Ga O Ba O Ba O O Ba Ba O O O O O", "tags": "010010001011001101110100101100110100100110001000000100100001011101101111112212221112112212212112212111222112122222112122222121222111111121111212111111111111111111", "positions_angstrom": [[7.891, 5.193, 6.505], [8.508, 2.302, 11.551], [6.822, 0.282, 8.234], [1.609, 0.13, 8.185], [4.045, 2.927, 9.916], [0.536, 1.276, 6.064], [8.693, 3.921, 7.169], [8.406, 7.182, 8.206], [1.805, 2.128, 10.339], [0.491, 7.145, 8.098], [8.494, 4.924, 10.162], [7.916, 1.898, 10.038], [2.058, 3.404, 5.555], [9.74, 7.282, 9.145], [9.593, 6.163, 10.31], [6.994, 8.794, 10.092], [4.563, 2.6, 8.443], [2.165, 8.505, 11.514], [2.675, 3.555, 10.527], [6.988, 5.369, 10.422], [5.439, 8.671, 7.938], [10.126, 10.095, 10.506], [3.94, 5.146, 5.416], [1.858, 6.798, 5.825], [2.282, 4.939, 9.69], [4.308, 0.776, 6.115], [5.673, 5.419, 11.409], [9.792, 1.81, 12.35], [6.03, 9.64, 9.088], [7.02, 7.79, 6.032], [6.207, 9.8, 12.315], [4.594, 1.335, 12.227], [7.302, 1.797, 8.501], [9.846, 8.758, 9.68], [4.41, 7.724, 5.67], [0.564, 7.515, 6.502], [7.543, 9.148, 11.598], [9.622, 7.086, 5.874], [4.414, 2.258, 5.366], [5.596, 2.522, 12.834], [7.186, 2.161, 12.58], [1.221, 1.483, 8.987], [6.127, 2.892, 8.541], [3.434, 6.524, 6.152], [5.852, 6.418, 12.646], [3.928, 3.719, 7.489], [5.436, 10.142, 5.757], [4.317, 1.161, 7.706], [8.194, 6.815, 6.626], [3.628, 3.622, 5.9], [8.135, 2.38, 7.217], [1.083, 9.784, 11.208], [0.884, 2.815, 6.484], [3.536, 6.479, 7.762], [10.279, 0.915, 9.563], [1.424, 10.497, 6.563], [8.848, 4.271, 8.73], [2.868, 0.084, 5.827], [5.616, 8.594, 6.321], [8.903, 3.913, 11.342], [0.703, 9.109, 6.244], [3.468, 9.439, 12.014], [2.475, 2.983, 15.106], [4.924, 10.336, 10.048], [10.112, 3.799, 6.396], [5.379, 3.937, 12.076], [3.234, 6.273, 9.414], [1.507, 2.741, 8.0], [4.545, 5.923, 10.331], [8.774, 10.212, 11.41], [4.799, 10.311, 11.669], [2.568, 7.614, 10.158], [3.364, 6.376, 19.993], [1.516, 7.647, 12.68], [10.208, 0.81, 22.104], [8.46, 10.194, 21.818], [10.167, 1.035, 19.973], [6.708, 9.872, 23.629], [8.459, 7.47, 21.626], [8.456, 2.221, 21.618], [10.414, 5.26, 18.194], [2.789, 0.613, 15.948], [8.603, 1.189, 17.856], [4.957, 8.725, 23.207], [10.339, 6.364, 19.943], [3.43, 8.848, 19.354], [1.457, 8.726, 23.21], [1.457, 4.948, 21.82], [5.051, 9.667, 17.185], [4.957, 10.195, 21.815], [8.457, 3.472, 23.204], [9.914, 3.584, 19.362], [8.458, 4.946, 21.818], [1.72, 6.269, 18.136], [8.565, 7.698, 19.505], [3.209, 2.179, 23.574], [3.212, 7.431, 23.582], [6.593, 6.227, 20.015], [6.708, 6.059, 22.109], [7.477, 4.286, 16.462], [10.158, 10.336, 18.08], [3.362, 1.009, 19.798], [4.955, 4.947, 21.819], [6.704, 7.431, 23.577], [6.707, 2.18, 23.572], [9.995, 3.222, 15.397], [5.362, 2.391, 14.456], [4.954, 7.472, 21.622], [5.611, 6.945, 17.67], [4.955, 2.221, 21.618], [10.204, 2.178, 23.577], [1.457, 10.196, 21.817], [3.207, 0.81, 22.103], [1.454, 7.474, 21.628], [1.352, 1.202, 18.067], [8.273, 2.16, 19.523], [8.459, 8.724, 23.208], [6.624, 5.131, 18.074], [3.206, 9.872, 23.63], [1.454, 2.223, 21.62], [4.956, 3.472, 23.204], [10.209, 9.871, 23.633], [10.205, 7.429, 23.586], [1.6, 7.857, 19.425], [10.207, 6.062, 22.112], [1.223, 2.532, 19.54], [1.456, 3.474, 23.206], [6.709, 0.809, 22.102], [3.206, 6.062, 22.111], [6.648, 8.561, 17.041], [1.476, 9.159, 17.794], [6.798, 3.514, 19.235], [6.568, 1.152, 20.011], [1.049, 2.215, 16.252], [5.08, 7.676, 19.578], [4.843, 2.516, 19.402], [6.707, 4.62, 23.632], [10.232, 8.861, 19.615], [8.713, 8.874, 17.492], [2.993, 3.551, 19.823], [7.103, 7.957, 15.217], [10.207, 4.619, 23.634], [3.279, 10.449, 17.901], [3.205, 4.62, 23.634], [1.34, 3.723, 17.744], [7.268, 6.923, 13.686], [3.052, 5.027, 18.686], [3.98, 2.053, 15.695], [8.963, 4.811, 15.517], [10.404, 0.429, 16.009], [7.989, 1.637, 15.35], [8.639, 5.719, 13.974], [0.497, 5.282, 12.674], [6.797, 8.72, 19.251], [8.189, 8.02, 12.512], [10.208, 8.25, 15.198], [1.716, 1.396, 12.951], [8.46, 6.152, 18.22], [4.478, 1.816, 17.525], [10.235, 5.894, 16.293], [4.687, 4.422, 18.138], [2.462, 3.785, 12.073]]}, "structure_after_r2SCAN": {"cell_angstrom": [10.5, 10.5, 29.0], "elements": "O Si O O O O Si O O O Si O O Si O O Si Si Si O O Si O O O Si Si O Si O O O Si O O Si Si O O Si O Si O Si O O O O Si Si O O Si O O Si O O Si O O O O O O O Si O O O Si O O O Hf O O O O O Hf O O Hf O O Hf O O O Hf O O O Hf O O O Hf O Hf O O O O O O O O O O O Hf O O Hf Hf Hf O O Hf O O Hf Hf Hf Hf Hf Hf Hf O O O Hf Hf Hf O O O O O O Hf O O Ga Ga Ga Ga O Ba O Ba O O Ba Ba O O O O O", "tags": "010010001011001101110100101100110100100110001000000100100001011101101111112212221112112212212112212111222112122222112122222121222111111121111212111111111111111111", "positions_angstrom": [[7.891, 5.193, 6.505], [8.57, 2.308, 11.493], [6.822, 0.282, 8.234], [1.609, 0.13, 8.185], [4.027, 2.898, 9.906], [0.536, 1.276, 6.064], [8.693, 3.921, 7.169], [8.406, 7.182, 8.206], [1.782, 2.138, 10.338], [0.491, 7.145, 8.098], [8.592, 4.932, 10.179], [7.957, 1.911, 9.996], [2.058, 3.404, 5.555], [9.74, 7.282, 9.145], [9.673, 6.171, 10.31], [6.987, 8.784, 10.071], [4.563, 2.6, 8.443], [2.179, 8.539, 11.495], [2.671, 3.554, 10.512], [7.096, 5.415, 10.437], [5.439, 8.671, 7.938], [10.121, 10.106, 10.464], [3.94, 5.146, 5.416], [1.858, 6.798, 5.825], [2.309, 4.955, 9.698], [4.308, 0.776, 6.115], [5.714, 5.5, 11.302], [9.779, 1.756, 12.377], [6.03, 9.64, 9.088], [7.02, 7.79, 6.032], [6.219, 9.83, 12.288], [4.633, 1.39, 12.185], [7.302, 1.797, 8.501], [9.833, 8.772, 9.646], [4.41, 7.724, 5.67], [0.564, 7.515, 6.502], [7.546, 9.188, 11.548], [9.622, 7.086, 5.874], [4.414, 2.258, 5.366], [5.632, 2.629, 12.691], [7.199, 2.228, 12.44], [1.221, 1.483, 8.987], [6.127, 2.892, 8.541], [3.434, 6.524, 6.152], [5.785, 6.558, 12.502], [3.928, 3.719, 7.489], [5.436, 10.142, 5.757], [4.317, 1.161, 7.706], [8.194, 6.815, 6.626], [3.628, 3.622, 5.9], [8.135, 2.38, 7.217], [1.078, 9.798, 11.168], [0.884, 2.815, 6.484], [3.536, 6.479, 7.762], [10.273, 0.929, 9.534], [1.424, 10.497, 6.563], [8.848, 4.271, 8.73], [2.868, 0.084, 5.827], [5.616, 8.594, 6.321], [9.048, 3.882, 11.299], [0.703, 9.109, 6.244], [3.463, 9.506, 12.0], [2.561, 3.427, 14.864], [4.925, 10.348, 10.035], [10.112, 3.799, 6.396], [5.388, 4.022, 11.93], [3.245, 6.289, 9.396], [1.507, 2.741, 8.0], [4.621, 5.957, 10.187], [8.755, 10.263, 11.334], [4.812, 10.355, 11.654], [2.602, 7.632, 10.163], [3.421, 6.764, 19.611], [1.526, 7.718, 12.681], [10.271, 1.219, 21.736], [8.524, 10.602, 21.45], [10.228, 1.441, 19.612], [6.772, 10.28, 23.261], [8.522, 7.879, 21.258], [8.519, 2.629, 21.25], [10.451, 5.648, 17.836], [2.836, 1.008, 15.598], [8.73, 1.627, 17.492], [5.02, 9.133, 22.839], [10.386, 6.772, 19.566], [3.475, 9.249, 19.012], [1.52, 9.135, 22.842], [1.52, 5.356, 21.452], [5.069, 10.024, 16.797], [5.02, 10.604, 21.447], [8.52, 3.88, 22.836], [9.97, 3.995, 18.996], [8.521, 5.354, 21.45], [1.755, 6.651, 17.77], [8.603, 8.1, 19.146], [3.272, 2.588, 23.206], [3.275, 7.839, 23.214], [6.68, 6.646, 19.654], [6.771, 6.468, 21.741], [7.57, 4.495, 16.308], [10.221, 10.714, 17.715], [3.395, 1.406, 19.482], [5.018, 5.355, 21.451], [6.767, 7.84, 23.209], [6.77, 2.588, 23.204], [10.1, 3.544, 15.039], [5.46, 2.641, 14.303], [5.017, 7.88, 21.254], [5.618, 7.311, 17.349], [5.018, 2.629, 21.25], [10.267, 2.587, 23.209], [1.52, 10.604, 21.449], [3.27, 1.219, 21.735], [1.517, 7.882, 21.26], [1.433, 1.576, 17.733], [8.332, 2.577, 19.161], [8.522, 9.132, 22.84], [6.669, 5.516, 17.784], [3.269, 10.281, 23.262], [1.517, 2.632, 21.252], [5.019, 3.88, 22.836], [10.272, 10.279, 23.265], [10.268, 7.837, 23.218], [1.638, 8.24, 19.065], [10.27, 6.47, 21.744], [1.295, 2.919, 19.195], [1.519, 3.882, 22.838], [6.772, 1.217, 21.734], [3.269, 6.47, 21.743], [6.664, 8.917, 16.706], [1.539, 9.539, 17.452], [6.833, 3.943, 18.996], [6.646, 1.541, 19.633], [1.137, 2.596, 15.95], [5.107, 8.077, 19.225], [4.905, 2.927, 19.087], [6.77, 5.028, 23.264], [10.27, 9.255, 19.242], [8.736, 9.319, 17.101], [3.05, 3.96, 19.471], [7.178, 8.093, 14.984], [10.27, 5.027, 23.266], [3.32, 10.824, 17.578], [3.268, 5.028, 23.266], [1.399, 4.114, 17.405], [7.233, 6.974, 13.519], [3.104, 5.412, 18.303], [4.038, 2.455, 15.455], [8.955, 5.032, 15.276], [10.52, 0.772, 15.644], [8.15, 1.854, 15.01], [8.506, 5.678, 13.662], [0.71, 5.244, 12.957], [6.834, 9.109, 18.868], [8.249, 8.083, 12.432], [10.1, 8.541, 14.792], [1.78, 1.342, 12.939], [8.511, 6.588, 17.822], [4.504, 2.167, 17.25], [10.268, 6.18, 15.881], [4.747, 4.791, 17.78], [2.511, 3.76, 12.06]]}, "run_times": ["melt and quench of 2 cells with the learned potential PET-MAD, 64 runs (162 atoms): 2,363 to 5,085 s each on 4 vCPUs (AMD EPYC, Intel Xeon).", "r²SCAN relaxation, 128 runs (162 atoms): 105 to 721 s each on 16 vCPUs (AMD EPYC, Intel Xeon).", "HSE06 single point, 4 runs (162 atoms): 420 to 1,134 s each on 16 vCPUs (AMD EPYC, Intel Xeon)."]}